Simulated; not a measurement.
{"formula": "Pt2Cu5Au2", "space_group": "C2/m", "property": "plasma frequency and Fermi velocity", "method": {"name": "r²SCAN", "program": "The DFT code and BoltzTraP2 26.3.1", "known_error": "In our tests on 28 metals, its plasma frequencies missed the measured ones by 13% in the median and were mostly too high, most of all in the magnets Fe and FeSn, at 1.7 and 2.6 times the measured."}, "notes": ["BoltzTraP2 interpolated the bands from 2342 irreducible k-points. The sums over the Fermi surface are at 300 K, without spin–orbit coupling. The plasma frequency is Drude's, unscreened. All electrons are taken to have one mean free path λ, which isn't calculated. Correlations that make electrons heavier are left out."], "structure": {"cell": {"a": 14.646, "b": 2.755, "c": 6.332, "beta": 98.9}, "sites": [["Pt", "4i", 0.104, 0, 0.3841], ["Cu", "2a", 0, 0, 0], ["Cu", "4i", 0.2792, 0, 0.3466], ["Cu", "4i", 0.4508, 0, 0.3116], ["Au", "4i", 0.3341, 0, 0.961]], "relaxed_in": "r²SCAN", "starting_structure": "a calculated one from the Alexandria database"}, "values": {"plasma_frequency_eV": 5.82, "rms_fermi_velocity_1e5_m_per_s": 6.82, "resistivity_times_mean_free_path_1e-16_ohm_m2": 10.8, "lowest_plasma_frequency_eV": 5.3, "highest_plasma_frequency_eV": 6.53, "resistivity_times_mean_free_path_along_best_axis_1e-16_ohm_m2": 7.83, "resistivity_times_mean_free_path_along_worst_axis_1e-16_ohm_m2": 13.9}, "ground_state": {"method": "r²SCAN", "program": "dft", "energy_above_hull_meV_per_atom": 81, "magnetic_order": "none"}, "notes_on_the_results": {"notes": ["The plasma frequency is 6.53 eV along b, 5.57 along [10−1] and 5.30 at 22° from the normal to the ab plane, with a root mean square of 5.82. On their own k-mesh, these sums have 0.39 states per eV and atom at the Fermi level.", "The resistivity times λ is 7.83 × 10⁻¹⁶ Ω m² along b, 12.9 along [10−1] and 13.9 at 21° from the normal to the ab plane, with a harmonic mean of 10.8.", "The remaining notes are on the crystal's structure and ground state.", "The crystal's relaxation began in space group P-1 with 9 atoms in the primitive cell, and ended within 0.03 Å of the higher symmetry of space group C2/m."]}, "run_times": {"this_property": ["r²SCAN single point with band energies, 7 runs (9 atoms, 392 k-points): from 24 s (bands at 320 k-points) to 40 s (bands at 781 k-points) on 16 vCPUs (Intel Xeon), summing to 3.7 min.", "BoltzTraP2, band interpolation and Boltzmann transport, 3 runs (9 atoms, 8 bands): from 10 s (301 irreducible k-points) to 29 s (2,342 irreducible k-points) on 4 vCPUs (Intel Xeon), summing to 52 s.", "Together these used 62 vCPU-minutes."]}}